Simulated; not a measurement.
{"formula": "NaMgPO4", "space_group": "Pnma", "property": "electric field gradients and quadrupole couplings", "method": {"name": "r²SCAN", "program": "dft", "known_error": "In our tests on 74 crystals, 83 quadrupole couplings of various elements lay typically 10% from the measured ones, and within 25% four times in five, though small ones can be far off."}, "notes": ["The gradients are for atoms at rest. Vzz is the tensor's principal value of largest size. A coupling is the size of eQVzz/h, for the isotope's tabulated quadrupole moment Q (Stone, IAEA, INDC(NDS)-0833, 2021). A site's number counts its element's sites in the structure's order.", "The remaining notes are on the crystal's structure and ground state.", "The gap in r²SCAN is typically 20 to 30% too narrow, by our tests."], "structure": {"cell": {"a": 10.264, "b": 6.139, "c": 4.919}, "sites": [["Na", "4a", 0, 0, 0], ["Mg", "4c", 0.2185, 0.25, 0.4971], ["P", "4c", 0.3923, 0.25, 0.9408], ["O", "4c", 0.0357, 0.25, 0.6526], ["O", "4c", 0.3825, 0.25, 0.2506], ["O", "8d", 0.1775, 0.5522, 0.3071]], "relaxed_in": "r²SCAN", "starting_structure": "a guess, made by putting other elements into another crystal's structure, and relaxing or resizing it with learned potentials"}, "values": {"sites": {"Na": {"Vzz_1e21_V_per_m2": 1.45, "asymmetry": 0.29, "Vzz_axis": "at 76° to its shortest bond (to O)", "isotope": "23Na", "quadrupole_coupling_size_MHz": 3.64, "highest_NQR_line_MHz": 1.85}, "Mg": {"Vzz_1e21_V_per_m2": 1.49, "asymmetry": 0.56, "isotope": "25Mg", "quadrupole_coupling_size_MHz": 7.16, "highest_NQR_line_MHz": 2.04}, "P": {"Vzz_1e21_V_per_m2": -0.95, "asymmetry": 0.53}, "O1": {"Vzz_1e21_V_per_m2": 9.19, "asymmetry": 0.16, "isotope": "17O", "quadrupole_coupling_size_MHz": 5.69, "highest_NQR_line_MHz": 1.7}, "O2": {"Vzz_1e21_V_per_m2": 9.04, "asymmetry": 0.18, "isotope": "17O", "quadrupole_coupling_size_MHz": 5.59, "highest_NQR_line_MHz": 1.67}, "O3": {"Vzz_1e21_V_per_m2": 8.26, "asymmetry": 0.28, "isotope": "17O", "quadrupole_coupling_size_MHz": 5.11, "highest_NQR_line_MHz": 1.51}}}, "ground_state": {"method": "r²SCAN", "program": "dft", "energy_above_hull_meV_per_atom": 0, "magnetic_order": "none"}, "run_times": {"this_property": ["r²SCAN single point with electric field gradients (28 atoms, 120 k-points): 10 s on 16 vCPUs (Intel Xeon)."]}}